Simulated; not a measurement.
{"formula": "Zr3Pt2Ga4", "space_group": "C2/m", "property": "relaxed structure and formation energy", "method": {"name": "r²SCAN", "program": "dft", "known_error": "On alloys and other crystals with few anions or none in our tests, it missed measured formation enthalpies by 0.05 eV per atom and volumes by 1.5% on average. Its competing phases and elements may have used any of our builds. Put on one zero, their energies agreed within 0.13 meV per atom in nine of ten, but about one magnetic run in fifty ended in another state."}, "notes": ["A learned potential took the relaxation's first steps, and DFT finished it. No distortion of lower symmetry was looked for, except any that an order of spins or orbitals brings, so the crystal may be unstable against one.", "The values with spin–orbit coupling rest on a further run, with no atom moved. All the others leave it out.", "The hull is built from a list of measured and predicted phases of these elements, in the same method. Most of those were relaxed by a learned potential and then loosely by DFT, which in a few left the potential's cell as it was.", "In our tests the cohesive energies of 22 transition metals missed by 0.4 eV per atom on average, and a compound carries its elements' errors in proportion.", "The states at the Fermi level are averaged over about 0.1 eV.", "A label such as Zr1 counts that element's sites, in the structure's order.", "The formation energy is relative to ω-Zr (lower in r²SCAN than its usual form), fcc Pt and α-Ga.", "Our list of phases has no other structure of this formula, so none was compared."], "values": {"formation_energy_eV_per_atom": -0.867, "energy_above_hull_meV_per_atom": 67, "cohesive_energy_eV_per_atom": 5.29, "band_gap_eV": 0.0, "states_at_fermi_level_per_eV_per_atom": 0.36, "unenhanced_sommerfeld_coefficient_mJ_per_K2_per_mol_of_atoms": 0.86, "density_g_per_cm3": 10.02, "volume_Å3_per_atom": 17.36, "magnetic_order": "none", "formation_energy_with_spin_orbit_eV_per_atom": -0.864, "band_gap_with_spin_orbit_eV": 0.0, "states_at_fermi_level_with_spin_orbit_per_eV_per_atom": 0.35, "dimensions_of_bonding": 3, "is_polar": false, "nearest_neighbours_Å": {"Pt–Ga": 2.56, "Zr–Ga": 2.81}, "neighbours": {"Zr1": "8 Ga (4 at 2.84, 2 at 3.09 and 2 at 3.18 Å), 4 Pt at 2.99 Å and 2 Zr at 3.06 Å", "Zr2": "8 Ga at 2.81 to 3.10 Å, 4 Pt (1 at 2.89, 2 at 3.00 and 1 at 3.12 Å) and 2 Zr at 3.06 Å", "Pt": "5 Ga at 2.56 to 2.80 Å and 6 Zr at 2.89 to 3.12 Å", "Ga1": "3 Pt (2 at 2.58 and 1 at 2.75 Å), 1 Ga at 2.65 Å and 6 Zr at 2.89 to 3.18 Å", "Ga2": "2 Pt at 2.56 and 2.80 Å, 2 Ga at 2.61 Å and 6 Zr at 2.81 to 3.10 Å"}, "lowest_mixture_of_other_formulas": [{"formula": "ZrPtGa", "space_group": "P-62c", "share_of_atoms": 0.667, "formation_energy_eV_per_atom": -1.08, "structure_is_from": "the Materials Project"}, {"formula": "ZrGa2", "space_group": "Imma", "share_of_atoms": 0.333, "formation_energy_eV_per_atom": -0.642, "structure_is_from": "our own calculations"}], "energy_above_that_mixture_meV_per_atom": 67}, "structure": {"cell": {"a": 9.718, "b": 4.427, "c": 8.351, "beta": 119.6}, "sites": [["Zr", "2a", 0, 0, 0], ["Zr", "4i", 0.3381, 0, 0.3256], ["Pt", "4i", 0.3878, 0, 0.724], ["Ga", "4i", 0.0897, 0, 0.4214], ["Ga", "4i", 0.3057, 0, 0.9719]], "relaxed_in": "r²SCAN", "before_relaxation": {"source": "a calculated one from the Alexandria database", "space_group": "C2/m", "cell": {"a": 9.79, "b": 4.467, "c": 8.394, "beta": 119.83}, "sites": [["Zr", "2a", 0, 0, 0], ["Zr", "4i", 0.3377, 0, 0.3261], ["Pt", "4i", 0.3882, 0, 0.7233], ["Ga", "4i", 0.0873, 0, 0.4188], ["Ga", "4i", 0.3045, 0, 0.9699]]}}, "notes_on_the_results": {"notes": ["The ZrGa₂ in the mixture lies 26 meV per atom below a measured form, which is in space group Cmmm (COD 1522709).", "No lower state came from starting with parallel or opposed spins."]}, "run_times": {"relaxation_and_ground_state": ["The learned potential PET-MAD, first guess at the structure, which DFT may not use (9 atoms): 14 s on 4 vCPUs (AMD EPYC).", "r²SCAN single point, 3 runs (9 atoms): from 13 s (240 k-points, light settings) to 16 s (72 k-points, spin-polarised) on 4 vCPUs, summing to 44 s.", "r²SCAN single point, 9 runs: from 9 s (9 atoms, 240 k-points, spin-polarised, light settings) to 18 s (18 atoms, 120 k-points, spin-polarised, light settings) on 16 vCPUs (AMD EPYC), summing to 1.9 min.", "r²SCAN relaxation (9 atoms, 240 k-points, 6 steps): 11 s on 16 vCPUs (AMD EPYC).", "r²SCAN single point with band energies (9 atoms, 288 k-points, bands at 414 k-points): 15 s on 16 vCPUs (AMD EPYC).", "r²SCAN single point with density of states (9 atoms, 162 k-points, 1,296-point k-mesh for the density of states): 11 s on 16 vCPUs (AMD EPYC).", "r²SCAN+SOC single point with density of states (9 atoms, 162 k-points, 1,296-point k-mesh for the density of states): 40 s on 16 vCPUs (AMD EPYC).", "Together these used 54 vCPU-minutes."]}}